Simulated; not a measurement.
{"formula": "AcFe2PaO8", "space_group": "I-4m2", "property": "magnetic ground state among collinear orders", "method": {"name": "r²SCAN+U (U = 2.5 eV on Fe)", "program": "dft", "known_error": "On oxides and halides with a U in our tests, it told rightly whether a magnet has a net moment or is an antiferromagnet in 158 of 184, missed measured ordered moments by 0.3 μB on average, and gave an order to 10 of 11 that really have none."}, "notes": ["The moments are spins alone, and a site's is that within a sphere whose radius is about 0.4 of its atom's shortest bond.", "A label such as Fe1 counts that element's sites, in the structure's order.", "The values with spin–orbit coupling rest on a further run, with no atom moved and the spins started along c. All the others leave it out.", "Few compounds of Pa have been made, so a missing competing phase is likelier than usual.", "In our tests on oxides, the gap in r²SCAN with a U missed measured ones by 0.5 eV on average, and was about as often too wide as too narrow.", "With spin–orbit coupling a gap in r²SCAN+U is usually too narrow, so it needn't be nearer the real one than the gap without."], "caution": "Some of these results are doubtful; see the notes after them.", "structure": {"cell": {"a": 7.25, "c": 6.691}, "sites": [["Fe", "2a", 0, 0, 0], ["Fe", "2c", 0, 0.5, 0.25], ["Ac", "2b", 0, 0, 0.5], ["Pa", "2d", 0, 0.5, 0.75], ["O", "8i", 0.2039, 0, 0.1792], ["O", "8i", 0.3341, 0, 0.5695]], "relaxed_in": "r²SCAN+U (U = 2.5 eV on Fe)", "starting_structure": "a calculated one from the Alexandria database"}, "values": {"magnetic_order": "antiferromagnetic", "kind_of_order_is_decided_in_this_method": true, "net_moment_μB_per_formula_unit": 0.0, "site_moments_μB": {"Fe1": [3.79, -3.79], "Fe2": [2.4, -2.4], "Pa": [0.04, -0.04], "O1": [0.14, -0.14], "O2": [0.04, -0.04]}, "with_spin_orbit": {"sizes_of_spin_moments_μB": {"Fe": {"from": 2.4, "to": 3.79}}}, "without_it_on_the_same_k_points": {"sizes_of_spin_moments_μB": {"Fe": {"from": 2.4, "to": 3.79}}}, "list_of_orders": [{"order": "the ground state's order (spins opposed in 3/4 of the Fe1–Fe2 pairs at 3.99 Å and half of the Fe2–Fe2 pairs at 6.12 Å)", "energy_meV_per_magnetic_atom": -9.3}, {"order": "spins opposed in 1/4 of the Fe1–Fe2 pairs at 3.99 Å and half of the Fe2–Fe2 pairs at 6.12 Å", "energy_meV_per_magnetic_atom": -3.3}, {"order": "parallel spins", "energy_meV_per_magnetic_atom": 0}, {"order": "spins opposed in all of the Fe1–Fe2 pairs at 3.99 Å and none of the Fe2–Fe2 pairs at 6.12 Å", "energy_meV_per_magnetic_atom": 9.8}]}, "ground_state": {"method": "r²SCAN+U", "program": "dft", "energy_above_hull_meV_per_atom": 183}, "notes_on_the_results": {"notes": ["By their coarse meshes of k-points, the list's energies can be several meV off.", "Spins are opposed in 3/4 of the Fe1–Fe2 pairs at 3.99 Å. The spins form (101) layers 1.2 to 3.7 Å apart, two up and two down.", "This is the lowest state found from 13 collinear starts. The list's distances and energies, per Fe, are from rougher runs with fewer k-points, on the structure relaxed from parallel spins. With the two compared states relaxed and with the full k-points, this state lies 9.6 meV per Fe below parallel spins. The list leaves out further states, from +3.1 up.", "The electrons with a U may settle in several states, and this is the lowest that a search found in this cell."]}}